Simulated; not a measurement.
{"formula": "Zr6ZnGa", "space_group": "Pm-3", "property": "optical response and colour of a metal", "method": {"name": "r²SCAN", "program": "dft", "known_error": "In our tests on 21 metals, its reflectance near 633 nm missed the measured one by 4 percentage points in the median, but by 19 to 28 in copper, TiN and AuAl₂, and in an earlier test by 38 in VN."}, "notes": ["The spectrum is that of independent particles, without local fields or spin–orbit coupling. The free electrons' damping isn't calculated, but taken as 0.1 eV. The transitions between bands are smeared by 0.1 eV, and their lifetimes, which would smooth peaks and dips, are left out.", "A reflectance is a flat surface's at normal incidence, and the colour is that of its mirror reflection in daylight. They and ε are means over polarisations. The film is free-standing and has that mean ε, and the sunlight is AM1.5G. The sphere is far smaller than the wavelength, and a value for a range is a mean over photon energy.", "The lowest plasmon is taken as the first energy at which ε₁ rises through zero with an ε₂ under 2, or under 5 if that zero is sharp. The strongest peak of energy loss can lie far higher. Over 8 eV ε₁ often grazes zero, so the plasmon can be many eV wide, and another zero could have counted. Its energy hasn't been tested against measurement."], "structure": {"cell": {"a": 5.493}, "sites": [["Zr", "6f", 0.2494, 0, 0.5], ["Zn", "1a", 0, 0, 0], ["Ga", "1b", 0.5, 0.5, 0.5]], "relaxed_in": "r²SCAN", "starting_structure": "a calculated one from the Alexandria database"}, "values": {"unscreened_plasma_energy_of_free_electrons_eV": 3.09, "lowest_plasmon_eV": 16.16, "interband_onset_eV": null, "reflectance_percent": {"450 nm": 64, "550 nm": 62, "633 nm": 64, "650 nm": 64}, "permittivity_at_633_nm": {"ε1": -8.6, "ε2": 25}, "interband_ε2": {"0.5 eV": 118, "0.75 eV": 93, "1 eV": 55, "1.25 eV": 52, "1.5 eV": 34, "2 eV": 25, "3 eV": 12, "5 eV": 6.8}, "plasmonic_quality_−ε1/ε2_at_633_nm": 0.34, "colour_CIELAB": {"L*": 83, "a*": 3, "b*": -1, "C*": 3}, "sunlight_absorbed_by_an_opaque_piece_percent": 32, "daylight_through_a_10_nm_film_percent": 20, "absorption_of_a_small_sphere_in_water_um2_per_um3": {"400 to 700 nm": 14, "700 to 1350 nm": 3.5}, "mean_interband_ε2_from_800_to_2500_nm": 69}, "ground_state": {"method": "r²SCAN", "program": "dft", "energy_above_hull_meV_per_atom": 46, "magnetic_order": "none"}, "notes_on_the_results": {"notes": ["The mean ε₁ first rises through zero at 0.32 eV, but with an ε₂ of 133 that is too damped to count as a plasmon. The lowest zero that is sharp, or has little loss, is the plasmon at 16.16 eV.", "Up to 8 eV, the mean ε₂ of the transitions between bands has local peaks of 8.9 at 5.8 eV and 5.8 at 7.5 eV. It is already over 1 at 0.3 eV, the lowest energy that is looked at, so no onset is given. A clear window, in which it stays under 1 just above the plasmon, is looked for only where the plasmon lies under 5 eV.", "The absorption of a small sphere of it in water has no strong, clear peak between 0.5 and 5 eV, but rises to 65 μm² per μm³ by 5 eV. The sphere's plasmon needs ε₁ near −3.5 and a small ε₂."]}, "run_times": {"this_property": ["r²SCAN single point with independent-particle optics (8 atoms, 432 k-points, 130 bands, k·p interpolation between the k-points): 70 s on 4 vCPUs (AMD EPYC)."]}}